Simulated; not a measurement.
{"formula": "Sn2P2Se6", "space_group": "P2_1/c", "property": "point defect", "of": {"defect": "S on Se's site", "site": ["Se", "4e", 0.1048, 0.1881, 0.9412]}, "method": {"name": "HSE06 supercell at one k-point, with the atoms held where r²SCAN+rVV10 left them after a search in PBEsol, and corrected for its size", "program": "VASP 6.6.1, with our DFT code for the band gap and the permittivities, and pydefect 0.10.1 for the correction"}, "notes": ["Charges from +2 to −2 were calculated, in a supercell of 60 atoms whose images lie 10.3 Å apart. There, at one mean-value k-point, away from Γ, VASP relaxed 18 defect structures with PBEsol, and then, with r²SCAN+rVV10, the best at each charge that the defect held. A relaxation stops, often at its first step in the second functional, once it is predicted to gain under 4 meV more in the first or 8 meV in the second, and that gain is counted. One that runs out of steps may have up to 50 meV left. The size correction (after Kumagai and Oba) uses a static permittivity of 29 to 60 by axis. Of three sites it is on the one that is lowest at a charge of 0, by 0.06 and 0.12 eV in PBEsol. Its other charges were started only there, and on another site its levels may differ.", "An electron that might trap itself beside it wasn't sought. Only the nearest neighbours are listed, so longer bonds may be left out.", "The remaining notes are on the crystal's structure and ground state.", "The gap in r²SCAN+rVV10 is typically 20 to 30% too narrow, by our tests."], "caution": "Some of these results are doubtful; see the notes after them.", "structure": {"cell": {"a": 6.852, "b": 7.673, "c": 11.909, "beta": 124.36}, "sites": [["Sn", "4e", 0.2482, 0.128, 0.2891], ["P", "4e", 0.1224, 0.6062, 0.0673], ["Se", "4e", 0.1048, 0.1881, 0.9412], ["Se", "4e", 0.2912, 0.6985, 0.9646], ["Se", "4e", 0.3783, 0.0065, 0.7669]], "relaxed_in": "r²SCAN+rVV10", "starting_structure": "a measured one from the Crystallography Open Database"}, "values": {"host_band_gap_eV": 1.71, "stable_charges": [0], "transition_levels": []}, "ground_state": {"method": "r²SCAN+rVV10", "program": "our DFT code", "energy_above_hull_meV_per_atom": 12, "magnetic_order": "none"}, "notes_on_the_results": {"notes": ["VASP then ran HSE06 on two of the defect's structures and on the perfect cell, with the atoms held. Those are the states that were stable in r²SCAN or might become so, and the hybrid hasn't tested any other charge. The valence-band top is the perfect cell's highest level, moved by r²SCAN's step from its k-point to the true top, and the gap of 1.7 eV is HSE06's by our DFT code. These values leave out spin–orbit coupling, which narrows the ground state's gap by 0.03 eV.", "The defect is neutral at every Fermi level, with no level found in the gap. No positive state was found to be stable in the gap. No negative state was found to be stable in the gap (though the crossing (0/−2) lies only 0.01 eV inside the conduction band).", "Counting from the valence-band top, the study from r²SCAN+rVV10's energies, in the same gap, has (0/−2) unsettled at 1.63 eV.", "At a charge of 0, it has 1 P at 2.01 Å, where Se had 1 P at 2.18 Å.", "Another form of this crystal is 2 meV per atom lower, so this one may be unstable to a distortion that this supercell can't hold."], "on_the_method": {"known_error": "This sort of defect wasn't checked systematically, but donors' levels deeper than 0.1 eV were 0.3 eV from measured ones on average, and anion vacancies' 0.5 eV."}}, "run_times": {"this_property": ["Our DFT code, r²SCAN single point (20 atoms, 24 k-points): 20 s on 4 vCPUs (AMD EPYC).", "Our DFT code, r²SCAN single point (20 atoms, 72 k-points): 13 s on 16 vCPUs (AMD EPYC).", "Our DFT code, r²SCAN single point with band energies, 3 runs (20 atoms, 24 k-points): from 14 s (bands at 44 k-points) to 22 s (bands at 71 k-points) on 16 vCPUs (AMD EPYC), summing to 52 s.", "Our DFT code, HSE06 single point with band energies (20 atoms, 36 k-points, bands at 6 k-points): 5.8 min on 32 vCPUs (AMD EPYC).", "Our DFT code, r²SCAN single point with band energies (20 atoms, 36 k-points, bands at 4 k-points): 24 s on 4 vCPUs (AMD EPYC).", "Our DFT code, r²SCAN DFPT Γ-point phonons, permittivity and Born charges with their ground state (20 atoms, 36 k-points, further k-points of its own for the field's response): 3.4 min on 16 vCPUs (AMD EPYC).", "Our DFT code, r²SCAN DFPT Γ-point phonons with their ground state (20 atoms, 120 k-points): 3.2 min on 16 vCPUs (AMD EPYC).", "pydefect, finite-size charge corrections, 14 runs: 2 to 3 s each on 4 vCPUs, summing to 35 s.", "Its runs, timed or not, include those on the perfect crystal, and the semilocal search for the defect's structures."]}}